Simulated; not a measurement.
{"formula": "Ca2MnTaO6", "space_group": "P2_1/c", "property": "Bader charges", "method": {"name": "r²SCAN+U (U = 1.7 eV on Mn), with Bader's analysis of the density", "program": "our DFT code", "known_error": "In our tests on over 100 crystals, our DFT code's and VASP's mean charges of an element differed by 0.01 e in the median, and by about 0.3 e at most, in perchlorates, where our DFT code's match a calculation with all the electrons."}, "notes": ["A Bader charge is not an oxidation state: in a salt it's usually smaller, and in an alloy it also counts how the atoms share the space.", "Our own script averages the atoms' charges, and gives any maximum of the density on a bond between two like atoms of a non-metal or metalloid to those atoms.", "The values leave out spin–orbit coupling.", "The remaining notes are on the crystal's structure and ground state.", "In our tests on oxides, the gap in r²SCAN with a U missed measured ones by 0.5 eV on average, and was about as often too wide as too narrow.", "r²SCAN+U can choose the wrong magnetic order, or give one to a crystal that really has none."], "caution": "The crystal's structure or ground state is in some doubt; see the notes after the results.", "values": {"mean_charges_e": {"Ca": 1.61, "Mn": 1.87, "Ta": 2.97, "O": -1.34}, "mean_basin_volumes_Å3": {"Ca": 11.4, "Mn": 7.7, "Ta": 8.8, "O": 12.9}}, "structure": {"cell": {"a": 5.49, "b": 5.643, "c": 9.353, "beta": 126.36}, "sites": [["Ca", "4e", 0.2404, 0.0505, 0.7498], ["Mn", "2a", 0, 0, 0], ["Ta", "2d", 0.5, 0, 0.5], ["O", "4e", 0.163, 0.1955, 0.4546], ["O", "4e", 0.2596, 0.7109, 0.4538], ["O", "4e", 0.3302, 0.0273, 0.2432]], "relaxed_in": "r²SCAN+U (U = 1.7 eV on Mn)", "starting_structure": "a guess, made by putting other elements into a known structure and scaling its cell"}, "ground_state": {"method": "r²SCAN+U", "program": "our DFT code", "energy_above_hull_meV_per_atom": 6, "magnetic_order": "antiferromagnetic"}, "notes_on_the_results": {"notes": ["The remaining notes are on the crystal's structure and ground state.", "The crystal lies 6 meV per atom above another structure of this formula, one built by analogy with a form of Ca₂CrTaO₆, in space group P-1."]}, "run_times": {"this_property": ["Our DFT code, r²SCAN+U single point with Bader charges (40 atoms, 96 k-points, spin-polarised): 4.1 min on 16 vCPUs (Intel Xeon)."]}}